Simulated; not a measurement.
{"formula": "GeAs3", "space_group": "R-3m", "property": "electric field gradients and quadrupole couplings", "method": {"name": "r²SCAN+rVV10", "program": "dft", "known_error": "In our tests on 74 crystals, 83 quadrupole couplings of various elements lay typically 10% from the measured ones, and within 25% four times in five, though small ones can be far off."}, "notes": ["The gradients are for atoms at rest. Vzz is the tensor's principal value of largest size. A coupling is the size of eQVzz/h, for the isotope's tabulated quadrupole moment Q (Stone, IAEA, INDC(NDS)-0833, 2021)."], "caution": "Some of these results are doubtful; see the notes after them.", "structure": {"cell": {"a": 7.462, "c": 10.632}, "sites": [["Ge", "6c", 0, 0, 0.2323], ["As", "18h", 0.1642, 0.8358, 0.5576]], "relaxed_in": "r²SCAN+rVV10", "starting_structure": "a calculated one from the Alexandria database"}, "values": {"sites": {"Ge": {"Vzz_1e21_V_per_m2": 1.64, "asymmetry": 0.0, "isotope": "73Ge", "quadrupole_coupling_size_MHz": 7.78, "highest_NQR_line_MHz": 1.3}, "As": {"Vzz_1e21_V_per_m2": -6.65, "asymmetry": 0.86, "Vzz_axis": "at 88° to its shortest bond (to As)", "isotope": "75As", "quadrupole_coupling_size_MHz": 50.0, "highest_NQR_line_MHz": 27.9}}}, "ground_state": {"method": "r²SCAN+rVV10", "program": "dft", "energy_above_hull_meV_per_atom": 72, "magnetic_order": "none"}, "notes_on_the_results": {"notes": ["By Löwdin's projections, As's p orbital along the axis of Vzz holds 1.17 electrons, and the two across it 1.04 each on average. These counts move charge from anions to cations, so they compare only between sites with like neighbours, and to about 0.03 electron. In our tests an imbalance of under 0.2 electron followed the gradient poorly.", "At Ge, a coarser mesh of k-points may change the gradient by up to a quarter, or by 0.04 × 10²¹ V/m² where it is small.", "Where the asymmetry is near 1, Vzz's sign and axis say little."]}, "run_times": {"this_property": ["r²SCAN+rVV10 single point with electric field gradients, 2 runs (8 atoms): 13 s (1,372 k-points) and 17 s (2,916 k-points) on 16 vCPUs (AMD EPYC).", "r²SCAN+rVV10 single point (8 atoms, 9×9×9 k-mesh): 31 s on 4 vCPUs (AMD EPYC).", "Together these used 10 vCPU-minutes."]}}